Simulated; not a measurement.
{"formula": "Ni3Sn4", "space_group": "C2/m", "property": "the elastic constants, and the bulk, shear and Young's moduli, in a hybrid", "method": {"name": "small strains in a hybrid, starting from the crystal as relaxed in HSEsol", "program": "dft", "run_in": "HSEsol", "as_run": ["The DFT code strained the relaxed crystal in HSEsol. Its stresses are corrected for a coarse k-mesh by runs of r²SCAN. r²SCAN has next to no gap there, so that correction is rough."], "in_general": "The crystal is strained slightly along each independent direction, in the hybrid that relaxed it and its own magnetic order. Each cell's atoms are relaxed on a coarse k-mesh, and r²SCAN's change of stress on a fine one corrects for that, except in a magnetic or correlated insulator, or where a strain nearly closes r²SCAN's gap. The moduli are Hill's means at 0 K. The DFT code relaxes the crystal and each strained cell's atoms, and gives the stresses. Our own scripts combine them and fit the constants.", "caveats": ["Those differ slightly, which adds to the error of any difference between the runs, and can by itself fail a check."]}, "caution": "Some of these results are doubtful; see the notes after them.", "values": {"bulk_modulus_in_GPa": 126, "shear_modulus_in_GPa": 60, "Young's_modulus_in_GPa": 156}, "structure": {"cell": {"a": 12.105, "b": 3.932, "c": 5.183, "beta": 104.84}, "sites": [["Ni", "2a", 0, 0, 0], ["Ni", "4i", 0.2149, 0, 0.3355], ["Sn", "4i", 0.1713, 0, 0.8132], ["Sn", "4i", 0.4277, 0, 0.6862]], "relaxed_in": "HSEsol", "starting_structure": "a measured one from the Crystallography Open Database"}, "notes_on_the_results": {"notes": ["The DFT code strained the relaxed crystal in HSEsol. Its stresses are corrected for a coarse k-mesh by runs of r²SCAN. r²SCAN has next to no gap there, so that correction is rough.", "Elastic constants in GPa (atoms relaxed under strains of about 2%, x along a and y in the plane of a and b): C₁₁ = 224, C₁₂ = 87.4, C₁₃ = 74.1, C₂₂ = 191, C₂₃ = 104, C₃₃ = 199, C₄₄ = 83.2, C₅₅ = 60.4, C₆₆ = 58.7, C₁₅ = −32.9, C₂₅ = 8.6, C₃₅ = −4.8, C₄₆ = 14.8.", "A polycrystal, by Hill's mean: bulk modulus 126 GPa, shear modulus 60.2 GPa, Young's modulus 156 GPa, Poisson's ratio 0.29.", "With 147 k-points on the coarse mesh in place of 100, the bulk and shear moduli are 126 and 58.4 GPa, and single strains' stiffnesses move by up to 12%.", "Held at the hybrid's lattice and not its own, and with its atoms relaxed, r²SCAN gives a bulk modulus of 137 GPa and a shear modulus of 62.0 GPa."], "on_the_method": {"caveats": ["With 147 k-points on the coarse mesh in place of 100, the bulk and shear moduli are 126 and 58.4 GPa, and single strains' stiffnesses move by up to 12%."]}}, "run_times": {"this_calculation": ["r²SCAN relaxation in a fixed cell for the elastic constants, 9 runs (7 atoms, 3,757 k-points): from 2.9 min to 5.8 min (both of those: 6 steps) on 16 vCPUs (AMD EPYC), summing to 40 min.", "HSEsol relaxation in a fixed cell for the elastic constants, 8 runs (7 atoms, 100 k-points): from 2.1 min (4 steps) to 6.2 min (5 steps) on 16 vCPUs (AMD EPYC), summing to 30 min.", "r²SCAN single point for the elastic constants, 16 runs (7 atoms): from 5 s (100 k-points) to 11 s (147 k-points) on 4 vCPUs (Intel Xeon), summing to 2.1 min.", "r²SCAN single point for the elastic constants, 8 runs (7 atoms, 3,757 k-points): 33 s to 2.0 min each on 16 vCPUs, summing to 7.8 min.", "HSEsol single point for the elastic constants, 8 runs (7 atoms, 147 k-points): 58 s to 14 min each on 16 vCPUs (AMD EPYC), summing to 25 min.", "Together these used 27 vCPU-hours."]}}